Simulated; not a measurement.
{"formula": "ZnGaRhO4", "space_group": "Fd-3m", "property": "random alloy", "of": {"alloy": "Zn(Ga1-xRhx)2O4", "x": 0.5}, "method": {"name": "r²SCAN on a special quasirandom cell of 112 atoms, at 0 K and without the entropy of mixing; the gap is HSE06's without spin–orbit coupling, self-consistent on one k-point, plus what a dense mesh adds in the end members, and with degenerate band edges averaged", "program": "The DFT code, and icet 4.0 for the arrangement", "known_error": "In our tests on 13 compounds of Ru, Rh or Os without moments, to which it gave under 2.3 eV, HSE06's gap was always wider than the measured one, by 0.35 eV on average."}, "notes": ["The distances are means over each shared site's 6 nearest atoms.", "Coordinates of k are in the reciprocal axes of the conventional cell."], "caution": "Some of these results are doubtful; see the notes after them.", "values": {"band_gap_eV": 3.45, "band_gap_with_spin_orbit_eV": 3.44, "gap_type": null, "bowing_at_this_x_eV": null, "end_members_gaps_in_this_structure_eV": {"ZnGa2O4": 4.4, "ZnRh2O4": 2.91}, "mixing_energy_meV_per_atom": -10.4, "interaction_parameter_eV_per_shared_site": -0.145, "formation_energy_eV_per_atom": -1.589, "density_g_per_cm3": 6.71, "volume_Å3_per_atom": 10.68, "volume_above_vegards_law_percent": 0.0, "mean_nearest_neighbour_distances_Å": {"Ga–O": 1.99, "Rh–O": 2.04}}, "structure": {"origin_choice": 2, "cell": {"a": 8.425}, "sites": [["Zn", "8a", 0.125, 0.125, 0.125], [{"Ga": 0.5, "Rh": 0.5}, "16d", 0.5, 0.5, 0.5], ["O", "32e", 0.2608, 0.2608, 0.2608]], "relaxed_in": "r²SCAN", "starting_structure": "one between the relaxed ZnGa2O4 and ZnRh2O4, both begun in the structure of ZnGa2O4, which is a calculated one from the Materials Project"}, "ground_state": {"method": "r²SCAN", "program": "dft", "energy_above_hull_meV_per_atom": 0}, "notes_on_the_results": {"notes": ["The valence top has only 17% of its weight near k = (0.56, 0.56, 0), unlike an end member's, so the gap counts as neither direct nor indirect. It may be narrower in a larger cell.", "The bowing has no value, since a band edge is unlike the end members'. Taken as they stand, the gaps would give 3.72 eV.", "That figure is of the gap from near k = (0.56, 0.56, 0) to Γ, which is 4.40 eV in ZnGa2O4 and 4.36 in ZnRh2O4.", "The structure is the supercell's average, in ZnGa2O4's symmetry, and the atoms lie up to 0.07 Å from its sites. A learned potential took the relaxation's first steps, and DFT finished it.", "The formation energy is relative to hcp Zn, α-Ga, fcc Rh and O₂ molecules."]}, "run_times": {"this_property": ["r²SCAN single point, 2 runs (14 atoms): 7 s (4×4×4 k-mesh, spin-polarised) and 8 s (7×7×7 k-mesh) on 4 vCPUs (Intel Xeon).", "r²SCAN relaxation (14 atoms, 4×4×4 k-mesh, 4 steps): 7 s on 4 vCPUs (Intel Xeon Platinum 8259CL).", "r²SCAN single point with band energies, 4 runs (14 atoms): from 5 s (2×2×2 k-mesh, bands at 4 k-points) to 9 s (4×4×4 k-mesh, bands at 9 k-points) on 4 vCPUs, summing to 26 s.", "r²SCAN single point with band energies (112 atoms, 1 k-point, bands at 26 k-points): 1.8 min on 16 vCPUs (Intel Xeon).", "The learned potential PET-MAD, first guess at the structure, which DFT may not use (14 atoms): 12 s on 4 vCPUs (AMD EPYC).", "r²SCAN single point, 4 runs (14 atoms): from 5 s (4×4×4 k-mesh) to 8 s (4×4×4 k-mesh, spin-polarised) on 4 vCPUs (AMD EPYC), summing to 25 s.", "r²SCAN relaxation (14 atoms, 4×4×4 k-mesh, 6 steps): 9 s on 4 vCPUs (AMD EPYC).", "r²SCAN relaxation (112 atoms, 2×2×2 k-mesh, 4 steps): 64 s on 16 vCPUs (AMD EPYC).", "r²SCAN single point with band energies, 3 runs (14 atoms, 4×4×4 k-mesh): from 7 s (bands at 17 k-points) to 9 s (bands at 32 k-points) on 4 vCPUs (AMD EPYC), summing to 24 s.", "The learned potential PET-MAD, relaxations of the shaken end members, with the choice of their supercell (112 atoms): 56 s on 4 vCPUs (AMD EPYC).", "HSE06 single point with band energies, 4 runs (14 atoms, bands at 4 k-points): from 16 s (2×2×2 k-mesh) to 72 s (4×4×4 k-mesh) on 16 vCPUs (Intel Xeon), summing to 2.3 min.", "icet and the learned potential PET-MAD, search for a special quasirandom structure, and its relaxation to start DFT from (112 atoms): 38 s on 4 vCPUs (AMD EPYC).", "r²SCAN+SOC single point with band energies, 2 runs (14 atoms, 2×2×2 k-mesh, bands at 4 k-points): 9 to 12 s each on 4 vCPUs (Intel Xeon).", "HSE06 single point with unfolded bands, 2 runs (112 atoms, 1 k-point): 14 min (bands at 1 k-point) and 26 min (bands at 3 k-points) on 16 vCPUs.", "Together these used 12 vCPU-hours.", "Its runs, timed or not, include those on its pure end members."]}}